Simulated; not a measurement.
{"formula": "KBaYBr6", "space_group": "P-31c", "property": "band gap", "method": {"name": "HSE06, without phonons or spin–orbit coupling, but for the values that name the coupling", "program": "dft"}, "values": {"band_gap_eV": 5.49, "gap_type": "indirect", "valence_top_at": "Γ", "conduction_bottom_at": "M", "least_direct_gap_eV": 5.6, "least_direct_gap_at": "M", "band_gap_with_spin_orbit_eV": 5.42}, "structure": {"cell": {"a": 7.874, "c": 12.846}, "sites": [["K", "2b", 0, 0, 0], ["Ba", "2c", "1/3", "2/3", 0.25], ["Y", "2d", "2/3", "1/3", 0.25], ["Br", "12i", 0.0401, 0.3779, 0.6252]], "relaxed_in": "r²SCAN+rVV10", "starting_structure": "a calculated one from the Alexandria database"}, "ground_state": {"method": "r²SCAN+rVV10", "program": "dft", "energy_above_hull_meV_per_atom": 62, "band_gap_eV": 4.73, "magnetic_order": "none"}, "notes_on_the_results": {"notes": ["The gap with spin–orbit coupling is HSE06's, less the 0.07 eV that the coupling takes from the gap in r²SCAN on this structure."], "on_the_method": {"known_error": "In our tests on ten ionic halides to which it gave 4 to 6 eV, HSE06 was 1.1 to 2.6 eV narrower than the measured band gap."}}, "run_times": {"this_property": ["HSE06 single point with band energies (18 atoms, 12 k-points, bands at 2 k-points): 14 s on 16 vCPUs (AMD EPYC).", "r²SCAN single point, 2 runs (18 atoms): 18 s (18 k-points) and 21 s (75 k-points) on 4 vCPUs (Intel Xeon).", "r²SCAN single point with band energies, 2 runs (18 atoms, 18 k-points): 10 s (bands at 33 k-points) and 10 s (bands at 21 k-points) on 16 vCPUs (Intel Xeon).", "r²SCAN single point with band energies (18 atoms, 18 k-points, bands at 15 k-points): 21 s on 4 vCPUs (Intel Xeon).", "r²SCAN+SOC single point with band energies (18 atoms, 18 k-points, with a search for the band edges over many further k-points): 15 s on 16 vCPUs (Intel Xeon).", "Together these used 17 vCPU-minutes.", "Of these, the runs added for a study of the band edges with spin–orbit coupling (methods run: r²SCAN, r²SCAN+SOC) used 13 vCPU-minutes.", "A calculation may also rest on runs that weren't added for it."]}}